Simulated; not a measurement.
{"formula": "Sr2Ag2BiSb", "space_group": "P-6m2", "property": "Mössbauer parameters", "of": {"nucleus": "121Sb"}, "method": {"name": "r²SCAN+rVV10", "program": "dft", "known_error": "In our tests its isomer shifts missed 16 measured ones by 0.5 mm/s on average, and its quadrupole couplings missed 83 measured ones of various elements, three of them Sb's, by 10% in the median."}, "notes": ["The parameters are for atoms at rest. Velocities are for the γ ray of 37.13 keV. The coupling is eQVzz, for the ground level's tabulated quadrupole moment Q of −543 mb (Stone, IAEA, INDC(NDS)-0833, 2021).", "The isomer shift is against InSb, from the density at the nucleus by a straight line that is fitted to the measured shifts of 16 sites. In our tests that line put InSb itself at +0.47 mm/s, and not at zero. How well it ranks similar crystals hasn't been tested.", "Spin–orbit coupling is left out, which can move the gradients at and beside Bi and Sb. In our tests it moved some heavy elements' by next to nothing, and Bi's in Bi₂Se₃ by over half."], "caution": "The crystal's structure or ground state is in some doubt; see the notes after the results.", "values": {"sites": {"Sb": {"isomer_shift_mm_per_s": 1.58, "quadrupole_coupling_mm_per_s": 6.47, "Vzz_1e21_V_per_m2": -14.8, "asymmetry": 0, "Vzz_axis": "along c"}}}, "structure": {"cell": {"a": 4.821, "c": 8.579}, "sites": [["Sr", "2g", 0, 0, 0.2471], ["Ag", "1c", "1/3", "2/3", 0], ["Ag", "1f", "2/3", "1/3", 0.5], ["Bi", "1d", "1/3", "2/3", 0.5], ["Sb", "1e", "2/3", "1/3", 0]], "relaxed_in": "r²SCAN+rVV10", "starting_structure": "a calculated one from the Open Quantum Materials Database"}, "ground_state": {"method": "r²SCAN+rVV10", "program": "dft", "energy_above_hull_meV_per_atom": 4, "magnetic_order": "none"}, "notes_on_the_results": {"notes": ["By Löwdin's projections, Sb's valence shell holds 1.52 s and 4.10 p electrons, of which the p orbital along the axis of Vzz holds 1.47 electrons, and the two across it 1.31 each on average. These counts move charge from anions to cations, so they compare only between sites with like neighbours, and to about 0.03 electron. In our tests an imbalance of under 0.2 electron followed the gradient poorly. In a few test crystals an s electron was worth about −19 mm/s of shift, and a p electron +1.", "The remaining notes are on the crystal's structure and ground state.", "The crystal's relaxation began in space group P3m1 with 6 atoms in the primitive cell, and ended within 0.03 Å of the higher symmetry of space group P-6m2.", "The ground state's bands, in r²SCAN+rVV10, touch or overlap only slightly, and that functional can close a real gap."]}, "run_times": {"this_property": ["r²SCAN+rVV10 single point with electric field gradients, 2 runs (6 atoms): 16 s (1,352 k-points) and 23 s (2,890 k-points) on 16 vCPUs (AMD EPYC).", "r²SCAN+rVV10 single point (6 atoms, 600 k-points): 33 s on 4 vCPUs (AMD EPYC).", "Together these used 13 vCPU-minutes."]}}